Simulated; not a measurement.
{"formula": "BaPd3Sb2", "space_group": "C2/m", "property": "relaxed structure and formation energy", "method": {"name": "r²SCAN", "program": "dft", "known_error": "On compounds other than oxides and halides in our tests, it missed measured formation enthalpies by 0.06 eV per atom and volumes by 1.6% on average. Its competing phases and elements may have used any of our builds. Put on one zero, their energies agreed within 0.13 meV per atom in nine of ten, but about one magnetic run in fifty ended in another state."}, "notes": ["A learned potential took the relaxation's first steps, and DFT finished it. No distortion of lower symmetry was looked for, except any that an order of spins or orbitals brings, so the crystal may be unstable against one.", "The values with spin–orbit coupling rest on a further run, with no atom moved. All the others leave it out.", "The hull is built from a list of measured and predicted phases of these elements, in the same method. Most of those were relaxed by a learned potential and then loosely by DFT, which in a few left the potential's cell as it was.", "In our tests the cohesive energies of 22 transition metals missed by 0.4 eV per atom on average, and a compound carries its elements' errors in proportion.", "The states at the Fermi level are averaged over about 0.1 eV.", "A label such as Pd1 counts that element's sites, in the structure's order.", "The formation energy is relative to bcc Ba, fcc Pd (ferromagnetic in r²SCAN, unlike the real metal; the moments lower that metal by about 10 meV per Pd atom) and rhombohedral Sb.", "Our list of phases has no other structure of this formula, so none was compared."], "values": {"formation_energy_eV_per_atom": -0.73, "energy_above_hull_meV_per_atom": 48, "cohesive_energy_eV_per_atom": 3.97, "band_gap_eV": 0.0, "states_at_fermi_level_per_eV_per_atom": 0.44, "unenhanced_sommerfeld_coefficient_mJ_per_K2_per_mol_of_atoms": 1.04, "density_g_per_cm3": 8.22, "volume_Å3_per_atom": 23.58, "magnetic_order": "none", "formation_energy_with_spin_orbit_eV_per_atom": -0.724, "band_gap_with_spin_orbit_eV": 0.0, "states_at_fermi_level_with_spin_orbit_per_eV_per_atom": 0.45, "dimensions_of_bonding": 3, "is_polar": false, "nearest_neighbours_Å": {"Pd–Sb": 2.58, "Ba–Pd": 3.57}, "neighbours": {"Ba": "8 Pd at 3.57 to 4.12 Å and 7 Sb (5 at 3.60 and 2 at 3.73 Å) [1 more Sb at 4.37 Å]", "Pd1": "3 Sb (2 at 2.58 and 1 at 2.66 Å), 5 Pd (1 at 2.68 and 4 at 3.03 Å) and 2 Ba at 3.61 and 3.76 Å [2 more Pd at 3.44 Å]", "Pd2": "4 Sb (1 at 2.70, 1 at 2.73 and 2 at 2.77 Å), 3 Pd (1 at 2.80 and 2 at 2.94 Å) and 3 Ba (1 at 3.57 and 2 at 3.60 Å) [2 more Pd at 3.44 Å]", "Pd3": "4 Sb (1 at 2.68, 2 at 2.77 and 1 at 3.21 Å), 6 Pd (1 at 2.80, 4 at 3.03 and 1 at 3.04 Å) and 3 Ba (2 at 3.80 and 1 at 4.12 Å)", "Sb1": "6 Pd (1 at 2.66, 1 at 2.70 and 4 at 2.77 Å) and 3 Ba at 3.60 Å", "Sb2": "5 Pd (4 at 2.58 to 2.73 and 1 at 3.21 Å), 1 Sb at 3.02 Å and 4 Ba (2 at 3.60 and 2 at 3.73 Å)"}, "lowest_mixture_of_other_formulas": [{"formula": "BaPd5Sb3", "space_group": "Cmcm", "share_of_atoms": 0.625, "formation_energy_eV_per_atom": -0.693, "structure_is_from": "Alexandria"}, {"formula": "Ba3Pd4Sb4", "space_group": "C2/m", "share_of_atoms": 0.306, "formation_energy_eV_per_atom": -0.961, "structure_is_from": "Alexandria"}, {"formula": "BaPd3Sb", "space_group": "I4_1md", "share_of_atoms": 0.069, "formation_energy_eV_per_atom": -0.74, "structure_is_by_analogy": true}], "energy_above_that_mixture_meV_per_atom": 48}, "structure": {"cell": {"a": 17.491, "b": 4.507, "c": 7.911, "beta": 114.83}, "sites": [["Ba", "4i", 0.1517, 0, 0.0746], ["Pd", "4i", 0.0299, 0, 0.3696], ["Pd", "4i", 0.3092, 0, 0.5437], ["Pd", "4i", 0.4106, 0, 0.3488], ["Sb", "4i", 0.182, 0, 0.6514], ["Sb", "4i", 0.4742, 0, 0.7925]], "relaxed_in": "r²SCAN", "before_relaxation": {"source": "a calculated one from the Alexandria database", "space_group": "C2/m", "cell": {"a": 17.639, "b": 4.56, "c": 7.93, "beta": 115.14}, "sites": [["Ba", "4i", 0.1513, 0, 0.0747], ["Pd", "4i", 0.0304, 0, 0.3693], ["Pd", "4i", 0.3097, 0, 0.5471], ["Pd", "4i", 0.4095, 0, 0.3476], ["Sb", "4i", 0.1824, 0, 0.6516], ["Sb", "4i", 0.4751, 0, 0.792]]}}, "notes_on_the_results": {"notes": ["The relaxed crystal is itself among the listed phases, one from Alexandria.", "No lower state came from starting with parallel spins."]}, "run_times": {"relaxation_and_ground_state": ["The learned potential PET-MAD, first guess at the structure, which DFT may not use (12 atoms): 11 s on 4 vCPUs (AMD EPYC).", "r²SCAN single point, 4 runs (12 atoms): from 11 s (135 k-points, light settings) to 1.7 min (384 k-points) on 4 vCPUs, summing to 2.7 min.", "r²SCAN single point (12 atoms, 135 k-points, spin-polarised, light settings): 12 s on 16 vCPUs (Intel Xeon).", "r²SCAN relaxation (12 atoms, 135 k-points, 6 steps): 4 s on one H100 GPU.", "r²SCAN single point with band energies (12 atoms, 160 k-points, bands at 282 k-points): 21 s on 16 vCPUs (AMD EPYC).", "r²SCAN single point with density of states (12 atoms, 80 k-points, 640-point k-mesh for the density of states): 39 s on 4 vCPUs (Intel Xeon 6975P-C).", "r²SCAN+SOC single point with density of states (12 atoms, 80 k-points, 640-point k-mesh for the density of states): 70 s on 16 vCPUs (AMD EPYC).", "Together these used 42 vCPU-minutes and 4 s of an H100."]}}